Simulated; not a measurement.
{"formula": "HfO2", "space_group": "P2_1/c", "property": "point defect", "of": {"defect": "Ho on Hf's site"}, "method": {"name": "HSE06 supercell at one k-point, with the atoms relaxed from where r²SCAN left them after a search in PBEsol, and corrected for its size, with r²SCAN's changes of energy in a larger supercell of 144 atoms, with the 4f electrons of Ho held in the core, as many as Ho³⁺ has", "program": "VASP 6.6.1, with our DFT code for the band gap and the permittivities, and pydefect 0.10.1 for the correction", "known_error": "This sort of defect wasn't checked systematically, but donors' levels deeper than 0.1 eV were 0.3 eV from measured ones on average, and anion vacancies' 0.5 eV; any level at which the 4f shell of Ho gains or loses an electron is missing, and so is any charge that needs one; it binds localised holes less deeply than our study in r²SCAN, by up to 2 eV in the widest gaps; those tests had no larger supercell and no relaxation in the hybrid."}, "notes": ["Charges from +1 to −1 were calculated, in a supercell of 72 atoms whose images lie 9.5 Å apart. There, at one mean-value k-point, away from Γ, VASP relaxed 26 defect structures with PBEsol, and then, with r²SCAN, the best at each charge that the defect held. A relaxation stops, often at its first step in the second functional, once it is predicted to gain under 4 meV more in the first or 8 meV in the second, and that gain is counted. One that runs out of steps may have up to 50 meV left. The size correction (after Kumagai and Oba) uses a static permittivity of 15 to 20 by axis.", "The 4f electrons of Ho are held in the core, so any band edge, level or trapping that they would bring is left out.", "This Ho has no valence electron left to give once the defect's charge is −1, so at +1 the further holes are on the host's atoms, some of which may have formed a new bond. Only the nearest neighbours are listed, so longer bonds may be left out.", "The remaining notes are on the crystal's structure and ground state.", "The gap in r²SCAN is typically 20 to 30% too narrow, by our tests."], "caution": "Some of these results are doubtful; see the notes after them.", "values": {"host_band_gap_eV": 5.72, "stable_charges": null, "transition_levels": [{"charges": "+1/-1", "above_valence_band_eV": null, "below_conduction_band_eV": null}]}, "structure": {"cell": {"a": 5.115, "b": 5.181, "c": 5.296, "beta": 99.48}, "sites": [["Hf", "4e", 0.2238, 0.0419, 0.2918], ["O", "4e", 0.0519, 0.7424, 0.5216], ["O", "4e", 0.4302, 0.1667, 0.6556]], "relaxed_in": "r²SCAN", "starting_structure": "a measured one from the Crystallography Open Database"}, "ground_state": {"method": "r²SCAN", "program": "our DFT code", "energy_above_hull_meV_per_atom": 0, "magnetic_order": "none"}, "notes_on_the_results": {"notes": ["VASP then relaxed the perfect cell and three of the defect's structures in HSE06, on the same lattice. The perfect cell's atoms moved by up to 0.01 Å, which gained 0.02 eV, and the defect's structures were given the same moves beforehand. The valence-band top is the perfect cell's highest level, moved by r²SCAN's step from its k-point to the true top. The gap of 5.72 eV is HSE06's by our DFT code on r²SCAN's structure, plus the 0.03 eV by which relaxing widened it at the cell's k-point. These values leave out spin–orbit coupling, which hardly changes the ground state's gap.", "With r²SCAN, VASP also relaxed the states that are stable or nearly so in a larger supercell, of 144 atoms whose images lie 12.4 Å apart, and corrected them likewise. That changed their energies by +0.07 eV at +1, −0.01 eV at 0 and −0.02 eV at −1. HSE06 wasn't run in that cell, and its energies at those charges are given the same changes.", "As the Fermi level rises through the gap, the defect's charge seems to go from +1 to −1. (+1/−1) isn't settled: at a charge of 0, the study in r²SCAN, with self-interaction taken out, traps its hole, and the hybrid binds it less than that study does, and by under 0.6 eV if at all, starting from a structure from that study. Whatever that state's energy, the charges +1 and −1 cross 0.75 eV above the valence-band top and 4.96 eV below the conduction-band bottom, so the acceptor level is at least that deep. The charge of +1 may not be stable at all, since the state at a charge of 0 may lie lower.", "Counting from the valence-band top, the study from r²SCAN's energies, in HSE06's gap of 5.69 eV on r²SCAN's structure, has (+1/0) unsettled at 0.45 eV; (0/−1) at 0.76 eV. That study's energy at a charge of 0 isn't plain r²SCAN's, whose self-interaction tends to spread a carrier. The trapped hole's energy is taken from its orbital, as calculated in the same structure without that carrier.", "At a charge of −1, it has 7 O at 2.16 to 2.35 Å, where Hf had 7 O at 2.04 to 2.25 Å. At a charge of +1, it has 7 O at 2.16 to 2.32 Å, where Hf had 7 O at 2.04 to 2.25 Å, and one O atom has moved 1.0 Å off its site.", "The defect's own relaxation in HSE06 gained 0.03 eV at +1 and 0.00 eV at −1. With self-interaction taken out, the study in r²SCAN traps a hole 0.76 eV from the valence-band top, at a charge of 0. Methods can differ by half an eV or more on such a carrier, even on one structure.", "These further numbers aren't settled. A state at a charge of 0 isn't counted, since a carrier is bound less than in r²SCAN with its self-interaction taken out. If it is counted, then by HSE06's own states, at +1, 0 and −1, the metastable (0/−1) lies 0.45 eV above the valence-band top.", "HSE06 often makes so wide a gap too narrow, by a few tenths of an eV or, in the widest, by over 2 eV, so levels may lie further from one edge or both than is given, and one just inside the true gap may be missed."]}, "run_times": {"this_property": ["Our DFT code, r²SCAN single point (12 atoms, 72 k-points): 15 s on 4 vCPUs (Intel Xeon).", "Our DFT code, HSE06 single point with band energies (12 atoms, 40 k-points, bands at 5 k-points): 63 s on 16 vCPUs (Intel Xeon).", "Our DFT code, r²SCAN single point with band energies (12 atoms, 126 k-points, bands at 4 k-points): 15 s on 4 vCPUs (Intel Xeon).", "Our DFT code, r²SCAN DFPT Γ-point phonons, permittivity and Born charges with their ground state (12 atoms, 72 k-points, further k-points of its own for the field's response): 29 s on 16 vCPUs (Intel Xeon).", "pydefect, finite-size charge corrections, 39 runs: 2 to 5 s each on 4 vCPUs, summing to 1.7 min.", "Its runs, timed or not, include those on the perfect crystal, and the semilocal search for the defect's structures."]}}